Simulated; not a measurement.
{"formula": "Ba2InBi2", "space_group": "Cmc2_1", "property": "plasma frequency and Fermi velocity", "method": {"name": "r²SCAN+rVV10", "program": "The DFT code and BoltzTraP2 26.3.1", "known_error": "In our tests on 28 metals, its plasma frequencies missed the measured ones by 13% in the median and were mostly too high, most of all in the magnets Fe and FeSn, at 1.7 and 2.6 times the measured."}, "notes": ["BoltzTraP2 interpolated the bands from 252 irreducible k-points. The sums over the Fermi surface are at 300 K, without spin–orbit coupling. The plasma frequency is Drude's, unscreened. All electrons are taken to have one mean free path λ, which isn't calculated. Correlations that make electrons heavier are left out."], "caution": "The crystal's structure or ground state is in some doubt; see the notes after the results.", "structure": {"cell": {"a": 4.975, "b": 18.279, "c": 9.159}, "sites": [["Ba", "4a", 0, 0.0323, 0], ["Ba", "4a", 0, 0.2026, 0.3564], ["In", "4a", 0, 0.4087, 0.1439], ["Bi", "4a", 0, 0.1729, 0.7377], ["Bi", "4a", 0, 0.4393, 0.7863]], "relaxed_in": "r²SCAN+rVV10", "starting_structure": "a calculated one from the Alexandria database"}, "values": {"plasma_frequency_eV": 1.84, "rms_fermi_velocity_1e5_m_per_s": 3.81, "resistivity_times_mean_free_path_1e-16_ohm_m2": 58.9, "lowest_plasma_frequency_eV": 1.17, "highest_plasma_frequency_eV": 2.21, "resistivity_times_mean_free_path_along_best_axis_1e-16_ohm_m2": 43.8, "resistivity_times_mean_free_path_along_worst_axis_1e-16_ohm_m2": 117}, "ground_state": {"method": "r²SCAN+rVV10", "program": "dft", "energy_above_hull_meV_per_atom": 70, "magnetic_order": "none"}, "notes_on_the_results": {"notes": ["The plasma frequency is 2.21 eV along c, 1.99 along a and 1.17 along b, with a root mean square of 1.84. On their own k-mesh, these sums have 0.37 states per eV and atom at the Fermi level.", "The resistivity times λ is 43.8 × 10⁻¹⁶ Ω m² along c, 51.1 along a and 117 along b, with a harmonic mean of 58.9.", "The remaining notes are on the crystal's structure and ground state.", "Started from a learned potential's guess instead, DFT relaxes the crystal into another form, with space group Cmc2_1 and 39.21 Å³ per atom, which is 4 meV per atom lower."]}, "run_times": {"this_property": ["r²SCAN+rVV10 single point with band energies, 5 runs (10 atoms, 144 k-points): from 15 s (bands at 45 k-points) to 46 s (bands at 320 k-points) on 16 vCPUs (AMD EPYC), summing to 2.8 min.", "BoltzTraP2, band interpolation and Boltzmann transport, 3 runs (10 atoms, 3 bands): from 2 s (45 irreducible k-points) to 2 s (252 irreducible k-points) on 4 vCPUs (AMD EPYC), summing to 6 s.", "Together these used 45 vCPU-minutes."]}}